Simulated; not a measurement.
{"what": "The least recoil energy that knocks F off a surface, as in sputtering and in the ion step of plasma atomic layer etching", "surface": "Si(110), with one H on each top Si atom, then modified (added HF: 3 in the cell, or 2.4 per nm²)", "kick": "It's given to the F atom, along the outward normal.", "series": "Other records change the material, its ending, the modifier, its coverage, the kicked atoms or the angle.", "method": "Born–Oppenheimer molecular dynamics in plane-wave PAW DFT, with r²SCAN in VASP, a cutoff of 400 eV and no dipole correction. It has a shifted 2×2 mesh, Gaussian smearing of 0.08 eV, whose free energy it follows, and the PAW files F, H and Si.", "search": "The kicked atoms are given one common velocity, and the rest start still, at 0 K. Velocity Verlet moves them on VASP's forces, with no thermostat and a time step that keeps each move under about 0.1 Å. As bonds stretch, the electrons are solved again from spin-polarised starts, and a lower state is taken. A trial near the threshold then goes back to about where that state became the lower. The energy that it still gains is added to the outward motion of the kicked atoms and their ligands. A trial ends once the leading atom has turned back, or has come clear, with whatever it carries, by 2.5 Å more than the covalent radii's sum and at least 4 Å, or by 0.8 Å less once it's over the whole slab and pulled by under 0.2 eV/Å. One that does neither in 1.6 ps or 700 steps, or that nears the slab's next image, counts as not leaving. One that is clear counts as leaving if it has energy to spare. That is its kinetic energy along the normal, less the binding that remains and the numerical drift of the total energy, of which a hot molecule, or one with atoms that weren't kicked, is charged only its rise's share. The binding comes from the slab and the fragment calculated apart, each neutral and as it stands. Kicks are tried until one that takes it off and one that doesn't lie within 6%. That assumes that a stronger kick never does less, which can fail where the atom runs into others or can take them with it. Where that seemed likely, a weaker kick was tried too.", "limits": "This is one site and one direction, and counts only the first flight. What leaves is taken to be neutral, and the electrons stay in their lowest state that was found. Their total spin is free to change, which a real flight may be too quick for, and would then cost more. There are no vibrations, which would spread the threshold, and no spin–orbit coupling, which would lower it for a heavy open-shell atom. It isn't the ion energy at which sputtering begins, since an ion passes on only part of its energy, and that has to be turned outwards.", "check_against_measurements": "Three thresholds in r²SCAN were checked against electron-beam damage. A threshold's largest part is the energy to free an atom, which was checked by 24 elements' cohesive energies, without zero-point or spin–orbit terms. In r²SCAN those are a mean of 0.36 eV (6%) off, and the differences between elements 0.51 eV (25%), of which 94% have the right sign. The three thresholds meet the marks that were set beforehand, but those differences miss theirs, of 20%, so a comparison between elemental solids is rough. Its bonds to other elements weren't checked.", "slab": "F₃H₂₇Si₆₀, over 125 Å². The slab was cut from the bulk crystal, with 5 atomic layers and an H-capped back. The lowest layer and its H are held. The modified layer is the lowest, in r²SCAN+rVV10 in our DFT code, of those that learned potentials proposed after 6,992 trial structures. A plasma leaves a layer that is less ordered, and often thicker. Its lattice is r²SCAN+rVV10's, from our DFT code. Its free atoms were relaxed in r²SCAN in VASP, to a largest force of 0.03 eV/Å.", "threshold_in_r²SCAN": {"eV": 5.49, "between_eV": [5.381, 5.601], "found": "as the middle of those two kicks, to within 2.0%", "the_F_leaves_just_above_it_as": "F₃Si"}, "the_kicked_atoms": {"about": "In r²SCAN, before the kick. Bonds are judged by distance, up to 1.25 times the covalent radii's sum, but none is counted between a compound's cations, and only one for an H on a non-metal. Bader's charges scatter by about 0.1 e between like atoms, and divide a bond between the host's own atoms unreliably.", "kicked_mass_Da": 19.0, "depth_of_the_F_under_the_highest_atom_Å": 0.0, "bonds_to_the_rest_Å": {"F–Si": [1.59]}, "Bader_charges_e": {"the_kicked_F": -0.83, "mean_of_the_atoms_that_hold_it": {"Si": 2.12}}, "the_slab's_gap_on_these_k_points_eV": 2.17}, "frozen_removal_energy": {"about": "The energy to take the kicked atoms far away with every atom frozen, theirs and the slab's, as single points on the r²SCAN structure. The slab and the free atoms are each neutral, and each the lowest that a few starting spins led to. The other methods start from r²SCAN's electronic states, and only rVV10 has long-range dispersion. Nothing relaxes, so it's more than a desorption energy.", "eV": {"r²SCAN": 6.71, "r²SCAN+rVV10": 6.75, "PBEsol": 7.01, "RPBE": 6.39, "HSE06": 6.58}, "the_methods": "agree that it costs energy", "spread_eV": 0.62, "spread_%_of_r²SCAN's": 9.3, "moments_in_r²SCAN_μB": {"free F": 1, "the slab that is left": 1.0}}, "trials_in_r²SCAN": [{"kick_eV": 4.583, "outcome": "the F turned back", "after_fs": 119, "steps_calculated": 80, "highest_rise_Å": 1.88, "drift_of_the_total_energy_%_of_the_kick": 3.6}, {"kick_eV": 5.381, "outcome": "the F turned back", "after_fs": 408, "steps_calculated": 273, "highest_rise_Å": 2.7, "gained_by_changes_of_spin_state_eV": 0.02, "drift_of_the_total_energy_%_of_the_kick": 4.0}, {"kick_eV": 5.601, "outcome": "F₃Si leaves", "after_fs": 213, "steps_calculated": 145, "highest_rise_Å": 2.36, "binding_that_remains_eV": 0.06, "spare_eV": 0.06, "gained_by_changes_of_spin_state_eV": 0.02, "drift_of_the_total_energy_%_of_the_kick": 3.4}, {"kick_eV": 5.831, "outcome": "F₃Si leaves", "after_fs": 149, "steps_calculated": 101, "highest_rise_Å": 2.24, "binding_that_remains_eV": 0.05, "spare_eV": 0.21, "gained_by_changes_of_spin_state_eV": 0.02, "drift_of_the_total_energy_%_of_the_kick": 3.3}, {"kick_eV": 6.319, "outcome": "F₃Si leaves", "after_fs": 156, "steps_calculated": 106, "highest_rise_Å": 2.25, "kinetic_energy_along_the_normal_eV": 0.45, "binding_that_remains_eV": 0.05, "spare_eV": 0.36, "gained_by_changes_of_spin_state_eV": 0.02, "drift_of_the_total_energy_%_of_the_kick": 2.6}, {"kick_eV": 7.828, "outcome": "F₃Si leaves", "after_fs": 115, "steps_calculated": 84, "highest_rise_Å": 2.45, "kinetic_energy_along_the_normal_eV": 0.85, "binding_that_remains_eV": 0.09, "spare_eV": 0.71, "gained_by_changes_of_spin_state_eV": 0.02, "drift_of_the_total_energy_%_of_the_kick": 1.8}, {"kick_eV": 8.713, "outcome": "F₃Si leaves", "after_fs": 122, "steps_calculated": 86, "highest_rise_Å": 3.0, "kinetic_energy_along_the_normal_eV": 1.05, "binding_that_remains_eV": 0.19, "spare_eV": 0.8, "gained_by_changes_of_spin_state_eV": 0.02, "drift_of_the_total_energy_%_of_the_kick": 1.7}, {"kick_eV": 9.192, "outcome": "F₃Si leaves", "after_fs": 156, "steps_calculated": 123, "highest_rise_Å": 4.41, "kinetic_energy_along_the_normal_eV": 1.15, "binding_that_remains_eV": 0.46, "spare_eV": 0.69, "gained_by_changes_of_spin_state_eV": 0.03, "drift_of_the_total_energy_%_of_the_kick": -0.1}, {"kick_eV": 9.698, "outcome": "F leaves", "after_fs": 78, "steps_calculated": 64, "highest_rise_Å": 4.21, "kinetic_energy_along_the_normal_eV": 1.14, "binding_that_remains_eV": 0.69, "spare_eV": 0.42, "gained_by_changes_of_spin_state_eV": 0.02}], "the_slowest_flight_that_left": {"about": "In r²SCAN, after the kick of 5.601 eV. The rise, the kinetic energy and the pull are along the normal, for the centre of mass of the kicked atoms with any ligands that hung on them, less any that have broken away. Their moment is that within the PAW spheres, which hold only part of it.", "columns": ["fs", "rise_Å", "kinetic_energy_eV", "the_cell's_potential_energy_eV", "pull_back_eV_per_Å", "moment_μB"], "rows": [[7.41, 0.53, 4.34, 1.15, 3.72, 0.0], [16.11, 1.04, 2.33, 2.44, 4.13, 0.0], [31.11, 1.53, 0.26, 2.96, 4.5, 0.0], [68.61, 2.01, 0.25, 3.99, 3.59, 0.06]], "hardest_pull_eV_per_Å": 4.58, "at_a_rise_of_Å": 1.56, "as_F₃Si_comes_clear": {"angle_from_the_normal_deg": 32, "kinetic_energy_of_its_sideways_motion_eV": 0.06, "kinetic_energy_of_its_rotation_and_vibration_eV": 0.79, "kinetic_energy_of_the_slab_eV": 0.62, "largest_move_of_an_atom_of_the_slab_Å": 2.64}}, "least_energy_of_a_particle_that_could_give_the_kick": {"about": "By the kinematics of one elastic head-on collision, from the r²SCAN threshold. They hold only for one direct hit from behind the atom, as by an electron that has crossed a thin foil, and aren't thresholds for a plasma's ions.", "an_ion_eV": {"He": 9.55, "Ne": 5.5, "Ar": 6.28, "Kr": 9.11, "Xe": 12.4}, "an_electron_keV": 45.5}, "tests_of_the_method": {"The frozen removal energy in r²SCAN on a Γ-centred 3×3 mesh": {"eV": 6.71, "difference_eV": 0.0, "difference_%": 0.0}}, "structure": {"about": "In Å, with atoms counted from 0.", "cell": [[11.531, 0.0, 0.0], [0.0, 10.872, 0.0], [0.0, 0.0, 26.1]], "symbols": ["Si", "Si", "Si", "Si", "Si", "Si", "Si", "Si", "Si", "Si", "Si", "Si", "H", "H", "H", "H", "H", "H", "H", "H", "H", "H", "H", "H", "Si", "Si", "Si", "Si", "Si", "Si", "Si", "Si", "Si", "Si", "Si", "Si", "Si", "Si", "Si", "Si", "Si", "Si", "Si", "Si", "Si", "Si", "Si", "Si", "Si", "Si", "Si", "Si", "Si", "Si", "Si", "Si", "Si", "Si", "Si", "Si", "Si", "Si", "Si", "Si", "Si", "Si", "Si", "H", "H", "H", "H", "H", "H", "H", "H", "H", "Si", "Si", "Si", "Si", "Si", "F", "H", "H", "H", "H", "F", "H", "H", "F"], "positions": [[9.609, 4.077, 3.214], [9.609, 9.513, 3.214], [1.922, 4.077, 3.214], [1.922, 9.513, 3.214], [5.766, 4.077, 3.214], [5.766, 9.513, 3.214], [7.687, 0.0, 3.214], [7.687, 5.436, 3.214], [0.0, 0.0, 3.214], [0.0, 5.436, 3.214], [3.844, 0.0, 3.214], [3.844, 5.436, 3.214], [9.609, 3.203, 2.0], [9.609, 8.639, 2.0], [1.922, 3.203, 2.0], [1.922, 8.639, 2.0], [5.766, 3.203, 2.0], [5.766, 8.639, 2.0], [7.687, 0.874, 2.0], [7.687, 6.31, 2.0], [0.0, 0.874, 2.0], [0.0, 6.31, 2.0], [3.844, 0.874, 2.0], [3.844, 6.31, 2.0], [0.001, 6.788, 5.129], [-0.002, 1.361, 5.128], [3.837, 6.794, 5.125], [3.847, 1.366, 5.121], [7.693, 6.793, 5.126], [7.689, 1.369, 5.108], [9.614, 2.725, 5.144], [9.612, 8.153, 5.134], [1.92, 2.719, 5.137], [1.919, 8.156, 5.124], [5.766, 2.721, 5.118], [5.765, 8.145, 5.129], [1.932, 9.541, 7.024], [1.919, 4.055, 7.08], [5.767, 9.505, 7.049], [5.758, 4.086, 7.028], [9.605, 9.52, 7.055], [9.614, 4.076, 7.087], [0.009, 5.432, 7.054], [-0.006, 0.007, 7.048], [3.831, 5.431, 7.041], [3.86, 0.005, 7.033], [7.69, 5.429, 7.043], [7.68, -0.004, 7.002], [3.861, 1.327, 8.972], [3.836, 6.8, 8.949], [7.657, 1.395, 8.872], [7.696, 6.79, 8.953], [-0.014, 1.322, 9.001], [0.027, 6.874, 8.904], [1.953, 8.199, 8.933], [1.918, 2.671, 9.0], [5.78, 8.142, 8.971], [5.738, 2.74, 8.945], [9.599, 8.173, 8.986], [9.601, 2.691, 9.014], [5.708, 4.111, 10.848], [5.687, 9.28, 11.024], [2.141, 3.822, 11.034], [1.965, 9.524, 10.865], [3.92, 10.831, 10.892], [3.801, 5.443, 10.862], [7.609, 5.45, 10.872], [10.25, 8.218, 11.957], [0.106, 6.061, 10.146], [2.649, 2.828, 12.018], [3.925, 11.69, 12.109], [7.621, 6.315, 12.09], [5.691, 3.229, 12.047], [3.805, 6.273, 12.098], [1.961, 8.617, 12.051], [5.156, 8.236, 11.954], [9.405, 3.975, 10.991], [9.739, 9.297, 11.055], [7.7, 9.943, 12.077], [0.01, 10.82, 10.905], [-2.334, 3.095, 13.143], [-3.835, 3.007, 13.656], [11.625, 11.711, 12.092], [7.632, 0.497, 10.062], [7.648, 11.397, 12.355], [0.875, 4.352, 11.582], [-1.686, 1.682, 13.474], [10.616, 4.794, 11.194], [7.696, 9.245, 13.394], [-1.613, 4.142, 14.097]], "held_atoms": [0, 1, 2, 3, 4, 5, 6, 7, 8, 9, 10, 11, 12, 13, 14, 15, 16, 17, 18, 19, 20, 21, 22, 23], "kicked_atoms": [89], "direction_of_the_kick": [0, 0, 1], "moves_of_over_0.2_Å_by_the_end_of_the_trial_at_5.601_eV": {"H 69": [-0.16, 0.11, 0.1], "Si 76": [-0.05, -0.13, -0.19], "Si 80": [-0.46, -0.39, 2.67], "F 81": [0.01, 0.55, 1.07], "H 84": [0.11, -0.06, 0.19], "H 85": [-0.14, 0.05, -0.17], "F 86": [0.38, 0.79, 1.5], "H 87": [-1.64, -1.97, 0.65], "F 89": [-1.67, -2.67, 2.3]}}, "run_times": ["r²SCAN relaxation in VASP (90 atoms): 793 s on 32 vCPUs (AMD EPYC).", "single point in VASP (r²SCAN), 11 runs (86 to 90 atoms): 93 to 453 s each on 32 vCPUs (AMD EPYC).", "single points of a free atom or molecule in VASP, in several spin states (r²SCAN), 7 runs (1 to 4 atoms): 44 to 97 s each on 16 vCPUs (AMD EPYC, Intel Xeon).", "a leg of a r²SCAN trajectory in VASP, 32 runs (90 atoms): 1,062 to 5,119 s each on 32 vCPUs (AMD EPYC, Intel Xeon).", "single points in VASP (r²SCAN, r²SCAN+rVV10, PBEsol, RPBE), 2 runs (89 to 90 atoms): 202 to 235 s each on 32 vCPUs (AMD EPYC).", "single points of a free atom or molecule in VASP, in several spin states (r²SCAN, r²SCAN+rVV10, PBEsol, RPBE) (1 atoms): 59 s on 16 vCPUs (AMD EPYC).", "r²SCAN single point in VASP, with Bader's charges by critic2 (90 atoms): 125 s on 32 vCPUs (AMD EPYC).", "single points in VASP (r²SCAN, HSE06), 2 runs (89 to 90 atoms): 1,044 to 1,972 s each on 32 vCPUs (AMD EPYC).", "single points of a free atom or molecule in VASP, in several spin states (r²SCAN, HSE06) (1 atoms): 47 s on 16 vCPUs (AMD EPYC)."]}